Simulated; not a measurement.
{"material": "HfO2 with Ca on 6.25% of the cation sites and Mo on 6.25% of the cation sites, stress-free", "wanted": "its permittivity, stiffness and piezoelectric constants", "series": ["Fluorite oxides with 2 Ca on cation sites and 2 Mo on cation sites, in a cell of 32 formula units, stress-free: the host changes", "HfO2 with 2 X on cation sites and 2 Mo on cation sites, in a cell of 32 formula units, stress-free: the element X changes", "HfO2 with n Ca on cation sites and n Mo on cation sites, in a cell of 32 formula units, stress-free: the number n changes"], "method": "Plane-wave PAW DFT in our DFT code, at 0 K, in a neutral periodic cell of 32 formula units, Hf28Ca2Mo2O64, with a smooth cutoff centred at 570 eV (510 in HSE06). Structures were searched with the learned potential PET-MAD, and relaxed on the forces of r²SCAN+rVV10. The cations are in one fixed quasi-random arrangement. The search for the tetragonal phase leans against forms in which Hf and Zr lose their eighth bond, so such a form can lie lower. The cell's edges are relaxed and its angles held, but for the monoclinic one. Values in r²SCAN, PBEsol, LDA and HSE06 are each relaxed again in that functional, on its own lattice. Gaps are between the last filled and the first empty level on four k-points that include Γ, after a search for lower electronic states. Optical permittivities and Born charges are by perturbation theory, on k-points that our DFT code refines. The ions' harmonic response, the stiffness and the Berry phases are by finite differences on the k-point (¼, ¼, ¼), and in HSE06 on those four points.", "definitions": "Permittivities are relative and at fixed strain, stiffnesses are at fixed field, and piezoelectric constants are the proper ones. All are those of one domain, with no part from moving walls, hopping defects or a change of phase. Axes 1, 2 and 3 are x, y and z, which lie along or near each cell's a, b and c. In the polar phase a is the long axis, and c points along the polarisation as counted from the fluorite structure. The tetragonal phase has a cell like the fluorite's, and its fourfold axis is that of its largest shift, which is usually a. d33f is along c, with the plane across it clamped. A mean is a third of the trace. The effective polar frequency is that at which one vibration with all the Born charges' strength would give the ions' part of the permittivity. The shifts are means along axis 3, for a field or a strain along it, and linearity is tested only there. Coordinations are Hoppe's effective ones.", "known_errors": ["Mean errors of r²SCAN+rVV10 against measurements at room temperature, with marks that were set beforehand: monoclinic and polar fluorites' static permittivity, 17% on 4 values (mark 25%); bulk yttria-stabilised zirconia's static permittivity, 21% on 4 values (mark 20%) and 44% on 1 change with doping, which misses; doped tetragonal and cubic films' static permittivity, 41% on 6 values (mark 25%), which misses; yttria-stabilised zirconia's optical permittivity, 9% on 1 value (mark 10%).", "For HfO2 and its alloys alone, the sizes were off by these amounts: static permittivity −31 to +145% (8 values).", "For ZrO2 and its alloys alone, the sizes were off by these amounts: static permittivity −11 to +27% (6 values); optical permittivity +9% (1 value).", "Laboratories differ by up to about half on these permittivities. Stiffnesses, piezoelectric constants, strained films and uncompensated vacancies weren't checked against measurements.", "Against denser k-meshes, in one or two doped cells, the semilocal permittivities, stiffnesses and e33 moved by 0.2% at most, and the shears' e by under 2%, but the one k-point splits tetragonal HfO2's two equal principal values by up to 6%.", "In 16 polar cells VASP, along our DFT code's patterns of shifts, differed on average by 2.9% in the ions' part of ε33, 3.7% in e33 and 0.6% in C33.", "In 3 doped hafnias, the standard deviation between two or three quasi-random arrangements was 0 to 2% in the monoclinic phase's mean static permittivity, 1 to 5% in the polar one's, 18 to 39% in the tetragonal one's and 7 to 43% in e33.", "In 5 doped zirconias, the standard deviation between two or three quasi-random arrangements was 0 to 1% in the monoclinic phase's mean static permittivity, 1 to 10% in the polar one's, 2 to 7% in the tetragonal one's and 3 to 32% in e33."], "doubts": ["Some of these results are doubtful; see the notes after them."], "phases": {"polar orthorhombic (Pca2₁)": {"mean_static_permittivity": {"r²SCAN+rVV10": 23.4, "r²SCAN": 24.5, "PBEsol": 25.0, "LDA": 23.2, "HSE06": 24.2}, "static_permittivity_11_22_33": {"r²SCAN+rVV10": [20.4, 25.3, 24.5], "r²SCAN": [20.8, 26.7, 26.0], "PBEsol": [21.9, 27.5, 25.6], "LDA": [20.8, 25.6, 23.3], "HSE06": [19.7, 26.3, 26.7]}, "mean_optical_permittivity": {"r²SCAN+rVV10": 4.94, "r²SCAN": 4.9, "PBEsol": 5.39, "LDA": 5.44, "HSE06": 4.53}, "e33_C_per_m2": {"r²SCAN+rVV10": -1.57, "r²SCAN": -1.56, "PBEsol": -1.49, "LDA": -1.55, "HSE06": -1.75}, "e31_C_per_m2": {"r²SCAN+rVV10": -2.17, "r²SCAN": -2.71, "PBEsol": -2.11, "LDA": -1.59, "HSE06": -3.17}, "e32_C_per_m2": {"r²SCAN+rVV10": -1.67, "r²SCAN": -1.81, "PBEsol": -1.6, "LDA": -1.44, "HSE06": -1.97}, "e15_C_per_m2": {"r²SCAN+rVV10": -0.28, "r²SCAN": -0.38, "PBEsol": -0.28, "LDA": -0.17, "HSE06": -0.46}, "e24_C_per_m2": {"r²SCAN+rVV10": 0.72, "r²SCAN": 0.69, "PBEsol": 0.74, "LDA": 0.77, "HSE06": 0.57}, "d33_pm_per_V": {"r²SCAN+rVV10": -2.3, "r²SCAN": -1.9, "PBEsol": -2.2, "LDA": -2.7, "HSE06": -2.2}, "d31_pm_per_V": {"r²SCAN+rVV10": -4.8, "r²SCAN": -7.7, "PBEsol": -4.9, "LDA": -2.5, "HSE06": -11.0}, "d32_pm_per_V": {"r²SCAN+rVV10": -2.0, "r²SCAN": -2.0, "PBEsol": -2.0, "LDA": -1.8, "HSE06": -2.0}, "d15_pm_per_V": {"r²SCAN+rVV10": -3.2, "r²SCAN": -4.9, "PBEsol": -3.4, "LDA": -1.9, "HSE06": -6.6}, "d24_pm_per_V": {"r²SCAN+rVV10": 8.0, "r²SCAN": 7.9, "PBEsol": 9.0, "LDA": 8.7, "HSE06": 6.5}, "d33f_pm_per_V": {"r²SCAN+rVV10": -4.25, "r²SCAN": -4.24, "PBEsol": -4.21, "LDA": -4.19, "HSE06": -4.76}, "C11_C22_C33_GPa": {"r²SCAN+rVV10": [350, 382, 375], "r²SCAN": [308, 374, 375], "PBEsol": [334, 364, 360], "LDA": [387, 389, 375], "HSE06": [269, 370, 376]}, "C23_C13_C12_GPa": {"r²SCAN+rVV10": [123, 102, 131], "r²SCAN": [118, 87, 112], "PBEsol": [120, 102, 128], "LDA": [132, 123, 154], "HSE06": [113, 70, 94]}, "C44_C55_C66_GPa": {"r²SCAN+rVV10": [89, 86, 125], "r²SCAN": [86, 78, 117], "PBEsol": [82, 80, 117], "LDA": [88, 91, 130], "HSE06": [87, 70, 112]}, "Hill_bulk_and_shear_moduli_GPa": {"r²SCAN+rVV10": [202, 108], "r²SCAN": [186, 103], "PBEsol": [195, 101], "LDA": [218, 109], "HSE06": [170, 99]}, "gap_eV": {"r²SCAN+rVV10": 2.13, "r²SCAN": 2.17, "PBEsol": 1.87, "LDA": 1.85, "HSE06": 3.4}, "lattice_constants_A": {"r²SCAN+rVV10": [5.237, 5.027, 5.056], "r²SCAN": [5.258, 5.041, 5.072], "PBEsol": [5.234, 5.027, 5.055], "LDA": [5.183, 4.985, 5.009], "HSE06": [5.263, 5.044, 5.075]}, "what_explains_them_in_r²SCAN+rVV10": {"volume_per_cation_site_A3": 33.28, "density_g_per_cm3": 9.812, "by_element": {"Ca": {"coordination": 6.7, "bond_A": 2.291, "bader_charge_e": 1.58, "mean_born_charge_e": 2.57, "shift_against_O_pm_per_MV_per_cm": 0.8, "shift_against_O_pm_per_percent_of_strain": -1.66}, "Hf": {"coordination": 6.6, "bond_A": 2.127, "bader_charge_e": 2.73, "mean_born_charge_e": 5.25, "shift_against_O_pm_per_MV_per_cm": 0.79, "shift_against_O_pm_per_percent_of_strain": -1.08}, "Mo": {"coordination": 6.1, "bond_A": 1.962, "bader_charge_e": 2.85, "mean_born_charge_e": 6.3, "shift_against_O_pm_per_MV_per_cm": 0.84, "shift_against_O_pm_per_percent_of_strain": -1.22}, "O": {"coordination": 3.3, "bond_A": 2.113, "bader_charge_e": -1.33, "mean_born_charge_e": -2.57}}, "largest_shear_stress_that_the_held_shape_leaves_GPa": 0.5, "anions'_mean_polar_shift_A": 0.28, "effective_polar_frequency_per_cm": 295, "ions'_part_of_the_permittivity_33": {"linear": 19.6, "between fields of ±1 MV/cm": 19.6}, "with_the_ions_clamped": {"e33_C_per_m2": 0.61, "C33_GPa": 445}, "ions'_part_of_e33_C_per_m2": {"linear": -2.19, "between strains of ±0.5%": -2.19}}}, "tetragonal (P4₂/nmc)": {"mean_static_permittivity": {"r²SCAN+rVV10": 30.6, "r²SCAN": 31.0, "PBEsol": 32.7, "LDA": 29.0, "HSE06": 29.4}, "static_permittivity's_principal_values": {"r²SCAN+rVV10": [22.7, 30.6, 38.6], "r²SCAN": [22.8, 31.4, 38.9], "PBEsol": [24.7, 31.8, 41.7], "LDA": [21.5, 29.4, 36.2], "HSE06": [22.8, 29.6, 35.9]}, "mean_optical_permittivity": {"r²SCAN+rVV10": 4.83, "r²SCAN": 4.79, "PBEsol": 5.26, "LDA": 5.32, "HSE06": 4.46}, "gap_eV": {"r²SCAN+rVV10": 2.48, "r²SCAN": 2.52, "PBEsol": 2.22, "LDA": 2.18, "HSE06": 3.78}, "lattice_constants_A": {"r²SCAN+rVV10": [5.164, 5.101, 5.074], "r²SCAN": [5.185, 5.113, 5.085], "PBEsol": [5.157, 5.1, 5.073], "LDA": [5.106, 5.052, 5.03], "HSE06": [5.18, 5.117, 5.087]}, "share_of_Hf_and_Zr_with_eight_bonds_of_those_that_vacancies_allow": {"r²SCAN+rVV10": 0.54, "r²SCAN": 0.46, "PBEsol": 0.5, "LDA": 0.43, "HSE06": 0.46}, "no_value": {"r²SCAN+rVV10": "It's unstable against some strain, so nothing that rests on its stiffness is given."}, "what_explains_them_in_r²SCAN+rVV10": {"volume_per_cation_site_A3": 33.41, "density_g_per_cm3": 9.775, "by_element": {"Ca": {"coordination": 7.5, "bond_A": 2.349, "bader_charge_e": 1.59, "mean_born_charge_e": 2.55, "shift_against_O_pm_per_MV_per_cm": 1.68}, "Hf": {"coordination": 6.6, "bond_A": 2.135, "bader_charge_e": 2.74, "mean_born_charge_e": 5.28, "shift_against_O_pm_per_MV_per_cm": 1.35}, "Mo": {"coordination": 4.3, "bond_A": 1.823, "bader_charge_e": 2.82, "mean_born_charge_e": 5.92, "shift_against_O_pm_per_MV_per_cm": 0.47}, "O": {"coordination": 3.1, "bond_A": 2.103, "bader_charge_e": -1.34, "mean_born_charge_e": -2.57}}, "largest_shear_stress_that_the_held_shape_leaves_GPa": 0.9, "anions'_mean_tetragonal_shift_along_a_b_c_A": [0.26, 0.12, 0.04], "effective_polar_frequency_per_cm": 247, "ions'_part_of_the_permittivity_33": {"linear": 31.8, "between fields of ±1 MV/cm": 32.3}}}, "monoclinic (P2₁/c)": {"mean_static_permittivity": {"r²SCAN+rVV10": 19.2, "r²SCAN": 19.8, "PBEsol": 20.3, "LDA": 19.2, "HSE06": 19.4}, "static_permittivity's_principal_values": {"r²SCAN+rVV10": [15.5, 20.5, 21.6], "r²SCAN": [15.9, 21.0, 22.4], "PBEsol": [16.4, 21.4, 23.0], "LDA": [15.5, 20.2, 21.8], "HSE06": [15.5, 20.3, 22.3]}, "mean_optical_permittivity": {"r²SCAN+rVV10": 4.82, "r²SCAN": 4.77, "PBEsol": 5.23, "LDA": 5.28, "HSE06": 4.39}, "Hill_bulk_and_shear_moduli_GPa": {"r²SCAN+rVV10": [168, 94]}, "gap_eV": {"r²SCAN+rVV10": 2.04, "r²SCAN": 2.02, "PBEsol": 1.76, "LDA": 1.78, "HSE06": 3.19}, "lattice_constants_A": {"r²SCAN+rVV10": [5.254, 5.094, 5.195], "r²SCAN": [5.3, 5.12, 5.189], "PBEsol": [5.269, 5.102, 5.185], "LDA": [5.207, 5.053, 5.149], "HSE06": [5.316, 5.132, 5.176]}, "what_explains_them_in_r²SCAN+rVV10": {"angles_deg": [90.0, 90.0, 99.1], "volume_per_cation_site_A3": 34.31, "density_g_per_cm3": 9.518, "by_element": {"Ca": {"coordination": 6.6, "bond_A": 2.277, "bader_charge_e": 1.57, "mean_born_charge_e": 2.56, "shift_against_O_pm_per_MV_per_cm": 0.44}, "Hf": {"coordination": 6.6, "bond_A": 2.123, "bader_charge_e": 2.72, "mean_born_charge_e": 5.19, "shift_against_O_pm_per_MV_per_cm": 0.54}, "Mo": {"coordination": 6.1, "bond_A": 1.962, "bader_charge_e": 2.85, "mean_born_charge_e": 6.46, "shift_against_O_pm_per_MV_per_cm": 0.69}, "O": {"coordination": 3.3, "bond_A": 2.114, "bader_charge_e": -1.33, "mean_born_charge_e": -2.55}}, "largest_shear_stress_that_the_held_shape_leaves_GPa": 1.1, "effective_polar_frequency_per_cm": 332, "ions'_part_of_the_permittivity_33": {"linear": 15.5, "between fields of ±1 MV/cm": 15.5}}}}, "changes": {"from": "HfO2, stress-free", "the polar phase's mean static permittivity": {"r²SCAN+rVV10": 2.5, "r²SCAN": 2.9, "PBEsol": 2.7, "LDA": 2.1, "HSE06": 3.4, "methods_agree_on_the_sign": "yes"}, "the polar phase's e33, in C/m²": {"r²SCAN+rVV10": -0.17, "r²SCAN": -0.29, "PBEsol": -0.15, "LDA": -0.08, "HSE06": -0.45, "methods_agree_on_the_sign": "yes"}, "the polar phase's d33 with its plane clamped, in pm/V": {"r²SCAN+rVV10": -0.83, "r²SCAN": -1.14, "PBEsol": -0.79, "LDA": -0.55, "HSE06": -1.65, "methods_agree_on_the_sign": "yes"}, "the tetragonal phase's mean static permittivity": {"r²SCAN+rVV10": -49.0, "r²SCAN": -91.1, "PBEsol": -52.7, "LDA": -27.2, "HSE06": -51.9, "methods_agree_on_the_sign": "yes"}, "the monoclinic phase's mean static permittivity": {"r²SCAN+rVV10": 1.9, "r²SCAN": 2.2, "PBEsol": 2.1, "LDA": 1.7, "HSE06": 2.4, "methods_agree_on_the_sign": "yes"}}, "r²SCAN+rVV10_structure_of_the_polar_phase": {"cell_A": [[10.475, 0.0, 0.0], [0.0, 10.055, 0.0], [0.0, 0.0, 10.112]], "fractional_positions": {"Ca": "0.9868 0.9919 0.9973; 0.4853 0.4977 0.5002", "Hf": "0.9821 0.9905 0.5007; 0.0162 0.7585 0.7490; 0.0140 0.7608 0.2504; 0.9875 0.4914 0.9989; 0.9855 0.4911 0.4998; 0.0178 0.2551 0.7450; 0.0203 0.2579 0.2485; 0.7669 0.9890 0.7543; 0.7680 0.9912 0.2495; 0.7380 0.7628 0.0076; 0.7311 0.7618 0.5030; 0.7683 0.4944 0.2458; 0.7305 0.2548 0.0041; 0.7372 0.2551 0.4972; 0.4838 0.9903 0.9984; 0.4859 0.9929 0.5054; 0.5103 0.7592 0.7457; 0.5159 0.7607 0.2496; 0.4841 0.4936 0.0012; 0.5129 0.2585 0.7503; 0.2634 0.9883 0.7508; 0.2604 0.9893 0.2443; 0.2320 0.7561 0.9972; 0.2323 0.7587 0.4978; 0.2673 0.4886 0.7492; 0.2679 0.4942 0.2509; 0.2305 0.2554 0.0002; 0.2362 0.2591 0.5015", "Mo": "0.7671 0.4879 0.7511; 0.5146 0.2628 0.2553", "O": "0.8625 0.8401 0.8685; 0.8795 0.8547 0.6247; 0.8677 0.8575 0.3775; 0.8707 0.8449 0.1334; 0.9297 0.5765 0.8066; 0.8107 0.5838 0.5827; 0.9314 0.5913 0.3219; 0.8156 0.5857 0.0654; 0.8532 0.3606 0.8671; 0.8856 0.3552 0.6238; 0.8629 0.3599 0.3739; 0.8864 0.3561 0.1207; 0.9249 0.0949 0.8035; 0.8122 0.0883 0.5658; 0.9295 0.0956 0.3243; 0.8067 0.0944 0.0784; 0.6173 0.8798 0.8755; 0.6303 0.9077 0.6269; 0.6172 0.8971 0.3765; 0.6297 0.9003 0.1248; 0.6910 0.6349 0.8130; 0.5716 0.6779 0.5762; 0.6817 0.6563 0.3251; 0.5709 0.6603 0.0693; 0.6183 0.3982 0.8721; 0.6526 0.3913 0.6350; 0.6111 0.3807 0.3628; 0.6309 0.3920 0.1267; 0.6735 0.1514 0.8334; 0.5651 0.1679 0.5680; 0.6761 0.1630 0.3140; 0.5573 0.1669 0.0830; 0.3668 0.8554 0.8754; 0.3822 0.8582 0.6259; 0.3670 0.8673 0.3740; 0.3861 0.8545 0.1229; 0.4358 0.5912 0.8221; 0.3073 0.5999 0.5825; 0.4268 0.5974 0.3047; 0.3151 0.5842 0.0646; 0.3692 0.3559 0.8808; 0.3750 0.3457 0.6314; 0.3707 0.3441 0.3654; 0.3929 0.3508 0.1316; 0.4326 0.0884 0.8178; 0.3169 0.0872 0.5647; 0.4430 0.1071 0.3114; 0.3168 0.0858 0.0660; 0.1249 0.8850 0.8668; 0.1306 0.8939 0.6225; 0.1135 0.8978 0.3735; 0.1403 0.8824 0.1299; 0.1734 0.6478 0.8254; 0.0591 0.6639 0.5653; 0.1808 0.6598 0.3217; 0.0612 0.6600 0.0688; 0.1119 0.3869 0.8753; 0.1319 0.3975 0.6242; 0.1193 0.3950 0.3760; 0.1372 0.4020 0.1239; 0.1823 0.1571 0.8209; 0.0685 0.1610 0.5677; 0.1873 0.1583 0.3212; 0.0747 0.1687 0.0808"}}, "notes_on_the_results": {"doubts": ["In every method the tetragonal cell has distorted with the cell's own period, and only 43 to 54% of the Hf and Zr that could have eight bonds keep them. That can halve its permittivity.", "In r²SCAN+rVV10 the tetragonal cell would deform if it were wholly free, so its permittivity is only that of a held cell. The other methods weren't tested for that."]}, "run_times": ["one phase's search with PET-MAD, and its r²SCAN+rVV10 relaxations in our DFT code, 6 runs (96 atoms): 252 to 597 s each on 8 vCPUs (AMD EPYC, Intel Xeon).", "r²SCAN+rVV10 relaxations and responses to fields and strains, for 3 phases, in our DFT code (96 atoms): 6,736 s on 16 vCPUs (Intel Xeon 6975P-C).", "the phases relaxed again in r²SCAN, in our DFT code, with steps from PET-MAD (96 atoms): 372 s on 8 vCPUs (Intel Xeon).", "r²SCAN relaxations and responses to fields and strains, for 3 phases, in our DFT code (96 atoms): 5,955 s on 8 vCPUs (Intel Xeon).", "the phases relaxed again in PBEsol, in our DFT code, with steps from PET-MAD (96 atoms): 263 s on 8 vCPUs (Intel Xeon).", "PBEsol relaxations and responses to fields and strains, for 3 phases, in our DFT code (96 atoms): 8,508 s on 8 vCPUs (Intel Xeon).", "the phases relaxed again in LDA, in our DFT code, with steps from PET-MAD (96 atoms): 343 s on 8 vCPUs (Intel Xeon).", "LDA relaxations and responses to fields and strains, for 3 phases, in our DFT code (96 atoms): 6,108 s on 8 vCPUs (Intel Xeon).", "HSE06 relaxations and responses to fields and strains, for 3 phases, in our DFT code (96 atoms): 560 s on one H100."]}